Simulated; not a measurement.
{"material": "amorphous Sn₆₇Ga₁₇Hf₁₆ oxide", "family": "amorphous oxide semiconductors", "design": {"base": "Sn", "second": "Ga", "second_percent": 17, "third": "Hf", "third_percent": 16, "fourth": null, "fourth_percent": 0}, "nominal_atomic_percent": {"Ga": 5.83, "Hf": 5.49, "O": 65.69, "Sn": 22.98}, "method": "One cell of this glass, which learned potentials quenched from the melt and DFT then relaxed. One cell's values scatter about the glass's. Springs kept the hot anions from pairing. So fast a quench leaves more disorder than a real glass has, and the composition may really crystallise or unmix. VASP then calculated the cells in r²SCAN+rVV10 at one k-point, without spin. A cell counts as relaxed if no force is over 0.15 eV/Å. A learned potential proposes how the ions follow a strain or a field, and directions in which it slides are pinned. That can leave one cell's modulus a fifth too high. The moduli are Voigt's averages, an upper bound. Neighbours are counted within 1.32 times the cation's usual distance to its three nearest anions, and their means are over the cations. The mean bond length averages each kind of bond's median. The formation energy is from the elements' crystals and molecules, whose runs had their own cutoff and k-meshes, with no correction. The electrons' responses are plain r²SCAN's. ε∞ is from our DFT code, by perturbation theory on a 3×3×3 mesh, with the cells as VASP had relaxed them. The ions' part of κ is VASP's, with Born charges from a finite field at one k-point. The spectrum is VASP's, of independent electrons on a 3×3×3 mesh, with the empty bands raised by HSE06's shift. Tauc's line is fitted where α is 30,000 to 200,000 per cm, and no gap is given where it ends well below the cells' lowest transitions. The index is at 633 nm, from our DFT code's ε∞, with that spectrum's dispersion.", "check_against_measurements": {"summary": "Against measurements on dense films and bulk glasses of oxides and oxynitrides, this method's mean error, and its root-mean-square error in a change, were: density 1% low and 5% (45 cases); Young's modulus 18% low and 21% (29 cases); index 1% high and 3% (34 cases); dielectric constant κ 3% low and 37% (76 cases); Tauc gap 13% low and 23% (31 cases, and 1 with no value). Over amorphous materials of all sorts, they were 1% high and 2% for 50 bond lengths, and 1% high and 13% for 53 coordination numbers. No formation energy or thermal conductivity was compared. Those cases had ε∞ from VASP's finite field at one k-point, so the index and κ with our DFT code's ε∞ haven't been compared with measurements.", "properties": {"density": {"bar": "met", "least_change_taken_as_resolved": "12%"}, "Young's modulus": {"bar": "missed, with an error in a change of 21% (23% among films), against a bar of 11% and 64% for predicting no change", "least_change_taken_as_resolved": "26%"}, "refractive index": {"bar": "missed, with an error in a change of 4.1% among films, against a bar of 3.5% and 19% for predicting no change", "least_change_taken_as_resolved": "7%"}, "dielectric constant κ": {"bar": "missed, with an error in a change of 37% (45% among films), against a bar of 15% and 90% for predicting no change", "least_change_taken_as_resolved": "57%"}, "mean bond length": {"bar": "missed, with an error in a change of 2.7% among films, against a bar of 2% and 22% for predicting no change", "least_change_taken_as_resolved": "4%"}, "mean coordination number": {"bar": "missed, with an error in a change of 13% (15% among films), against a bar of 10% and 69% for predicting no change", "least_change_taken_as_resolved": "17%"}}}, "atoms_in_the_cell": {"Ga": 6, "Hf": 5, "O": 65, "Sn": 23}, "density_g_per_cm3": 6.633, "youngs_modulus_gpa": 118.617, "mean_coordination": 5.559, "mean_bond_length_angstrom": 2.046, "formation_energy_ev_per_atom": -2.048, "static_dielectric_constant": 14.12, "refractive_index": 2.078, "tauc_gap_ev": 2.655, "bulk_modulus_gpa": 114.686, "shear_modulus_gpa": 44.673, "electronic_dielectric_constant": 4.141, "hse06_gap_between_levels_at_gamma_ev": 2.554, "failures": [], "structure_from_the_learned_potential": {"cubic_cell_side_angstrom": 10.85, "positions_angstrom": {"Ga": [[1.661, 1.861, 1.027], [6.618, 7.555, 2.526], [5.102, 1.824, 3.109], [2.84, 4.317, 2.927], [5.065, 9.927, 8.961], [3.763, 8.899, 4.619]], "Hf": [[6.832, 2.939, 9.424], [6.208, 0.035, 0.77], [9.459, 8.832, 4.665], [2.902, 7.333, 7.751], [9.271, 5.922, 3.132]], "O": [[4.759, 8.581, 7.731], [10.762, 9.524, 0.357], [4.181, 5.777, 8.21], [7.66, 4.025, 7.628], [10.439, 6.625, 1.726], [10.834, 9.98, 5.844], [2.435, 3.518, 8.338], [5.105, 3.164, 8.237], [8.604, 9.82, 3.101], [2.936, 7.552, 5.638], [0.019, 3.701, 7.135], [5.635, 6.255, 5.862], [6.826, 6.686, 8.178], [1.479, 1.078, 7.788], [5.639, 1.051, 4.769], [10.652, 1.586, 0.785], [0.258, 4.042, 10.192], [10.579, 6.859, 9.485], [3.392, 2.024, 5.903], [8.339, 10.743, 0.65], [2.309, 6.13, 3.117], [9.722, 0.705, 7.9], [8.317, 8.205, 6.62], [4.655, 3.63, 3.175], [1.731, 0.36, 2.28], [0.866, 1.912, 5.026], [9.745, 9.253, 8.741], [5.668, 3.708, 5.79], [9.485, 3.876, 2.207], [2.839, 10.362, 5.058], [3.409, 5.117, 1.094], [3.005, 2.81, 10.738], [6.784, 1.185, 2.504], [5.618, 4.658, 10.106], [8.125, 7.469, 10.371], [8.616, 1.985, 9.805], [10.479, 4.685, 4.515], [2.165, 0.42, 10.615], [1.421, 6.14, 7.007], [2.133, 6.1, 9.515], [1.858, 8.912, 8.324], [2.334, 4.397, 4.97], [6.922, 1.39, 7.539], [4.578, 9.848, 10.739], [2.364, 8.115, 0.633], [5.964, 1.725, 10.644], [5.168, 6.546, 3.294], [4.342, 0.601, 8.208], [10.515, 7.089, 4.606], [8.981, 2.624, 5.255], [5.628, 9.066, 5.005], [7.508, 5.948, 1.955], [8.03, 4.333, 10.494], [8.044, 10.413, 5.447], [8.057, 7.517, 3.824], [0.17, 9.37, 3.322], [4.389, 0.635, 1.892], [3.558, 8.752, 2.768], [7.886, 4.985, 4.583], [9.643, 5.894, 7.442], [5.471, 7.246, 0.798], [1.512, 3.133, 2.439], [10.184, 0.985, 3.389], [6.199, 9.341, 2.293], [6.823, 10.121, 9.512]], "Sn": [[8.812, 7.394, 8.503], [5.151, 1.848, 6.617], [1.81, 2.989, 6.424], [6.82, 10.473, 3.849], [9.096, 4.423, 6.2], [3.032, 10.061, 1.214], [5.834, 4.972, 7.441], [1.445, 6.217, 4.969], [8.706, 10.804, 9.554], [1.149, 0.028, 4.271], [2.859, 1.592, 9.126], [6.902, 6.02, 0.02], [0.425, 7.637, 0.299], [10.014, 10.58, 1.841], [8.532, 1.158, 6.425], [5.897, 4.962, 4.265], [6.339, 7.976, 6.565], [9.602, 3.241, 0.268], [3.698, 6.965, 1.791], [3.522, 4.653, 9.92], [0.49, 10.196, 7.747], [0.477, 5.16, 8.572], [10.594, 2.888, 3.601]]}}, "structure_relaxed_by_dft": {"cubic_cell_side_angstrom": 10.835, "positions_angstrom": {"Ga": [[1.66, 1.863, 1.016], [6.59, 7.553, 2.527], [5.096, 1.837, 3.088], [2.83, 4.32, 2.929], [5.08, 9.906, 8.938], [3.759, 8.882, 4.62]], "Hf": [[6.819, 2.925, 9.407], [6.198, 0.034, 0.756], [9.428, 8.813, 4.683], [2.91, 7.332, 7.74], [9.255, 5.911, 3.132]], "O": [[4.753, 8.561, 7.701], [10.711, 9.533, 0.325], [4.177, 5.776, 8.199], [7.647, 4.025, 7.63], [10.411, 6.63, 1.716], [10.811, 9.971, 5.844], [2.433, 3.527, 8.33], [5.091, 3.151, 8.22], [8.588, 9.812, 3.127], [2.933, 7.527, 5.637], [0.016, 3.687, 7.126], [5.655, 6.248, 5.844], [6.825, 6.687, 8.16], [1.515, 1.083, 7.773], [5.624, 1.047, 4.752], [10.632, 1.578, 0.786], [0.258, 4.021, 10.17], [10.549, 6.826, 9.481], [3.399, 2.03, 5.864], [8.316, 10.72, 0.673], [2.284, 6.138, 3.113], [9.748, 0.728, 7.92], [8.327, 8.183, 6.598], [4.653, 3.644, 3.164], [1.733, 0.361, 2.277], [0.864, 1.902, 5.022], [9.733, 9.23, 8.699], [5.671, 3.707, 5.775], [9.472, 3.875, 2.207], [2.814, 10.335, 5.083], [3.391, 5.116, 1.094], [3.017, 2.813, 10.733], [6.78, 1.198, 2.481], [5.612, 4.647, 10.081], [8.108, 7.457, 10.368], [8.594, 1.965, 9.816], [10.471, 4.689, 4.508], [2.165, 0.421, 10.58], [1.419, 6.135, 7.001], [2.131, 6.105, 9.502], [1.857, 8.902, 8.335], [2.328, 4.386, 4.958], [6.929, 1.399, 7.53], [4.578, 9.819, 10.717], [2.345, 8.118, 0.631], [5.916, 1.707, 10.599], [5.134, 6.543, 3.302], [4.349, 0.584, 8.168], [10.491, 7.083, 4.6], [8.967, 2.61, 5.253], [5.621, 9.053, 4.993], [7.477, 5.916, 1.972], [8.011, 4.314, 10.486], [8.011, 10.395, 5.467], [8.029, 7.505, 3.828], [0.164, 9.352, 3.309], [4.38, 0.637, 1.875], [3.55, 8.754, 2.764], [7.888, 4.961, 4.57], [9.627, 5.887, 7.424], [5.449, 7.222, 0.792], [1.504, 3.131, 2.437], [10.153, 0.987, 3.39], [6.185, 9.341, 2.282], [6.842, 10.096, 9.488]], "Sn": [[8.797, 7.377, 8.496], [5.156, 1.851, 6.591], [1.813, 2.972, 6.421], [6.808, 10.471, 3.841], [9.083, 4.41, 6.197], [3.029, 10.053, 1.203], [5.826, 4.97, 7.435], [1.429, 6.199, 4.964], [8.732, 10.769, 9.573], [1.143, 0.023, 4.261], [2.9, 1.601, 9.113], [6.891, 6.003, 0.034], [0.412, 7.642, 0.288], [9.99, 10.564, 1.852], [8.551, 1.143, 6.437], [5.902, 4.962, 4.25], [6.346, 7.97, 6.542], [9.59, 3.233, 0.273], [3.676, 6.964, 1.796], [3.518, 4.658, 9.912], [0.514, 10.194, 7.738], [0.489, 5.145, 8.556], [10.584, 2.884, 3.601]]}}, "run_times": ["r²SCAN response to a field in our DFT code, 4 runs (99 to 102 atoms): 31 to 37 s each on one H100."]}